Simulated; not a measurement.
{"formula": "CoTiV4O12", "space_group": "C2", "property": "magnetic ordering temperature, exchange couplings and magnons", "method": {"name": "r²SCAN+U (U = 2.3 eV on Co, 1.4 eV on Ti and 1 eV on V) fit to collinear orders' energies, with a classical Monte Carlo", "program": "The DFT code and UppASD 6.0.2", "known_error": "On oxides and fluorides with a U it was mostly too low, and came within a quarter of the measured ordering temperature for 7 of 9 in our first test but only 1 of 11 in a second, where it gave 0.1 to 2 times the measured one, and it was far too high for a ferromagnetic iodide."}, "notes": ["These values belong to the calculated collinear order, which may well not be the real one, and another order would have others.", "The couplings are from the energies of collinear orders, with the relaxed crystal held. 25 runs were made, in cells of up to 36 atoms. The k-meshes have 18 to 36 points.", "In a ferrimagnet the Curie–Weiss temperature describes only the susceptibility far above the transition, and says little about the transition itself.", "The Curie–Weiss temperature is much rougher than an ordering temperature, and can have the wrong sign where couplings compete.", "A coupling's neighbours are the number of such pairs that an atom of its first site has, on average.", "With a U the couplings and magnons may still be too strong. Classical spins order too low, which can hide that in the temperature.", "An element's sites are numbered as they come in the structure.", "The remaining notes are on the crystal's structure and ground state.", "In our tests on oxides, the gap in r²SCAN with a U missed measured ones by 0.5 eV on average, and was about as often too wide as too narrow.", "r²SCAN+U can choose the wrong magnetic order, or give one to a crystal that really has none."], "caution": "Some of these results are doubtful; see the notes after them.", "values": {"curie_temperature_K": 13, "mean_field_temperature_K": 19, "curie_weiss_temperature_K": -5.8, "model_keeps_the_order": true, "magnon_bandwidth_meV": 15, "spin_wave_stiffness_meV_Å2": 86, "exchange_stiffness_pJ_per_m": 0.14, "mean_spins_with_what_they_induce_μB": {"Co": 3.0, "V2": 1.0}, "chief_couplings": [{"pair": "Co–V2", "distance_Å": 3.11, "neighbours": 2, "spins": "opposed", "J_meV": -1.38}, {"pair": "Co–V2", "distance_Å": 4.96, "neighbours": 2, "spins": "opposed", "J_meV": 0.1}, {"pair": "Co–V2", "distance_Å": 5.37, "neighbours": 2, "spins": "opposed", "J_meV": 0.03}, {"pair": "Co–V2", "distance_Å": 5.65, "neighbours": 2, "spins": "opposed", "J_meV": -0.41}, {"pair": "Co–V2", "distance_Å": 5.74, "neighbours": 2, "spins": "opposed", "J_meV": 0.19}, {"pair": "Co–V2", "distance_Å": 6.0, "neighbours": 2, "spins": "opposed", "J_meV": -0.8}, {"pair": "V2–V2", "distance_Å": 4.39, "neighbours": 1, "spins": "parallel", "J_meV": -0.03}, {"pair": "V2–V2", "distance_Å": 4.62, "neighbours": 2, "spins": "parallel", "J_meV": -0.12}, {"pair": "V2–V2", "distance_Å": 5.51, "neighbours": 2, "spins": "parallel", "J_meV": 0.53}, {"pair": "V2–V2", "distance_Å": 6.17, "neighbours": 1, "spins": "parallel", "J_meV": 0.16}, {"pair": "V2–V2", "distance_Å": 6.2, "neighbours": 1, "spins": "parallel", "J_meV": -0.09}, {"pair": "V2–V2", "distance_Å": 6.39, "neighbours": 2, "spins": "parallel", "J_meV": 0.28}, {"pair": "V2–V2", "distance_Å": 6.88, "neighbours": 2, "spins": "parallel", "J_meV": 0.45}, {"pair": "Co–Co", "distance_Å": 6.88, "neighbours": 4, "spins": "parallel", "J_meV": 0.17}]}, "structure": {"cell": {"a": 10.45, "b": 8.943, "c": 5.51, "beta": 109.31}, "sites": [["Co", "2a", 0, -0.0037, 0], ["Ti", "2b", 0, 0.1627, 0.5], ["V", "4c", 0.2137, 0.6853, 0.0438], ["V", "4c", 0.2193, 0.4776, 0.5703], ["O", "4c", 0.1023, 0.019, 0.3913], ["O", "4c", 0.1117, 0.1629, 0.869], ["O", "4c", 0.1284, 0.3209, 0.4683], ["O", "4c", 0.1471, 0.6183, 0.7357], ["O", "4c", 0.16, 0.5848, 0.25], ["O", "4c", 0.177, 0.8722, 0.0672]], "relaxed_in": "r²SCAN+U (U = 2.3 eV on Co, 1.4 eV on Ti and 1 eV on V)", "starting_structure": "a calculated one from the Alexandria database"}, "ground_state": {"method": "r²SCAN+U", "program": "dft", "energy_above_hull_meV_per_atom": 59, "magnetic_order": "ferrimagnetic", "kind_of_order_is_decided_in_this_method": false}, "notes_on_the_results": {"notes": ["They are fitted to E = −Σ J e·e over pairs of unit vectors, so a positive J favours parallel spins. There are 16 couplings, out to 6.9 Å, which take in those of longer bonds. Of the couplings, 2 are too small to tell from none, and taken as none. The fit has no separate term for one bond within that reach, at 6.88 Å, so its coupling is either missing or taken in by others. The fit misses the energies by 0.01 meV per spin, where those energies span 4.3 meV per spin.", "All of one atom's couplings add up to: Co +5.22, V2 +4.61 meV. In such a sum each counts as positive where it favours this order. In the model, parallel spins lie 3.0 meV per spin above this order, with the structure held.", "In the model this order is stable against every small turn, so no spiral, canting or other order lies lower.", "The magnons are from linear spin-wave theory without anisotropy. Their stiffness is the geometric mean of three principal values that run from 68 to 120 meV Å².", "With the same couplings, quantum spins that all had one S would have mean-field and Curie–Weiss temperatures (S + 1)/S times as large as these classical ones. But the model's moments differ in size, and if the real spins do too, no such factor holds.", "The remaining notes are on the crystal's structure and ground state.", "The magnetic order is undecided, since the lowest states are too close to rank with confidence."]}, "run_times": {"this_property": ["r²SCAN+U single point, 2 runs (18 atoms, 36 k-points, spin-polarised): 27 to 31 s each on 4 vCPUs (AMD EPYC).", "r²SCAN+U single point, 23 runs (spin-polarised): from 19 s (18 atoms, 36 k-points) to 77 s (36 atoms, 30 k-points) on 16 vCPUs (AMD EPYC), summing to 15 min.", "UppASD, classical Heisenberg Monte Carlo temperature scan with the model's ground state and spin waves (3 spins and 25 couplings per cell, supercells of some thousands of spins): 15 s on 16 vCPUs (Intel Xeon).", "Together these used 4.1 vCPU-hours."]}}